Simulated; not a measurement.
{"formula": "CeYTh2Se4", "space_group": "P2/m", "property": "band gap", "method": {"name": "HSE06, without phonons or spin–orbit coupling", "program": "dft", "known_error": "In our tests HSE06 left no gap in two magnets that are measured to have one of about 1 eV or more."}, "notes": ["The calculation keeps the crystal's symmetry, so it could miss a gap that needs orbitals or charges to order, or atoms to pair.", "The remaining notes are on the crystal's structure and ground state.", "r²SCAN leaves the 4f electron of trivalent Ce at the Fermi level, which can make an insulator a metal. A partly filled 4f shell has several states in r²SCAN, and a calculation can end in one that is up to 0.1 eV per atom above the lowest.", "r²SCAN+rVV10 can give a metal moments that are too large, or that the real one lacks, and can choose the wrong order."], "caution": "Some of these results are doubtful; see the notes after them.", "structure": {"cell": {"a": 7.112, "b": 4.081, "c": 7.421, "beta": 108.37}, "sites": [["Ce", "1a", 0, 0, 0], ["Y", "1e", 0.5, 0.5, 0], ["Th", "1f", 0, 0.5, 0.5], ["Th", "1g", 0.5, 0, 0.5], ["Se", "2m", 0.2607, 0, 0.7621], ["Se", "2n", 0.2552, 0.5, 0.2428]], "relaxed_in": "r²SCAN+rVV10", "starting_structure": "a calculated one from the Alexandria database"}, "values": {"band_gap_eV": 0.0}, "ground_state": {"method": "r²SCAN+rVV10", "program": "dft", "energy_above_hull_meV_per_atom": 25, "band_gap_eV": 0.0, "band_gap_with_spin_orbit_eV": 0.0, "magnetic_order": "antiferromagnetic"}, "notes_on_the_results": {"notes": ["HSE06's state is the lower of two that were found with the d or f orbitals filled differently, by 2 meV per atom."]}, "run_times": {"this_property": ["HSE06 single point with band energies, 2 runs (16 atoms, 48 k-points, bands at 14 k-points, spin-polarised): 33 to 95 min each on 32 vCPUs.", "PBEsol+U single point, 2 runs (16 atoms, 6 k-points, spin-polarised): 13 to 30 s each on 4 vCPUs (AMD EPYC).", "PBEsol+U search for the lowest filling of the orbitals (16 atoms, 6 k-points, spin-polarised, light settings): 2.4 min on 4 vCPUs (AMD EPYC).", "Together these used 68 vCPU-hours."]}}